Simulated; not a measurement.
{"formula": "HfRuSi", "space_group": "P-62m", "property": "electric field gradients and quadrupole couplings", "method": {"name": "r²SCAN", "program": "dft", "known_error": "In our tests on 74 crystals, 83 quadrupole couplings of various elements lay typically 10% from the measured ones, and within 25% four times in five, though small ones can be far off."}, "notes": ["The gradients are for atoms at rest. Vzz is the tensor's principal value of largest size. A coupling is the size of eQVzz/h, for the isotope's tabulated quadrupole moment Q (Stone, IAEA, INDC(NDS)-0833, 2021). A site's number counts its element's sites in the structure's order.", "Spin–orbit coupling is left out, which can move the gradients at and beside Hf. In our tests it moved some heavy elements' by next to nothing, and Bi's in Bi₂Se₃ by over half.", "The remaining notes are on the crystal's structure and ground state.", "A real form can lie above another if it is made at high pressure or temperature. DFT can also misrank two forms, as r²SCAN puts rutile above anatase, and hcp Co above bcc."], "caution": "Some of these results are doubtful; see the notes after them.", "structure": {"cell": {"a": 6.626, "c": 3.671}, "sites": [["Hf", "3f", 0.415, 0, 0], ["Ru", "3g", 0.7545, 0, 0.5], ["Si", "1a", 0, 0, 0], ["Si", "2d", "1/3", "2/3", 0.5]], "relaxed_in": "r²SCAN", "starting_structure": "a calculated one from the Materials Project"}, "values": {"sites": {"Hf": {"Vzz_1e21_V_per_m2": -6.66, "asymmetry": 0.28, "Vzz_axis": "at right angles to c (towards a neighbouring Si)", "isotope": "177Hf", "quadrupole_coupling_size_MHz": 542, "highest_NQR_line_MHz": 115}, "Ru": {"Vzz_1e21_V_per_m2": 3.47, "asymmetry": 0.19, "isotope": "101Ru", "quadrupole_coupling_size_MHz": 38.6, "highest_NQR_line_MHz": 11.5}, "Si1": {"Vzz_1e21_V_per_m2": -1.82, "asymmetry": 0.0}, "Si2": {"Vzz_1e21_V_per_m2": -0.38, "asymmetry": 0.0}}}, "ground_state": {"method": "r²SCAN", "program": "dft", "energy_above_hull_meV_per_atom": 12, "magnetic_order": "none"}, "notes_on_the_results": {"notes": ["At Ru, Si1 and Si2, a coarser mesh of k-points may change the gradient by up to a quarter, or by 0.04 × 10²¹ V/m² where it is small.", "The remaining notes are on the crystal's structure and ground state.", "The crystal lies 12 meV per atom above another structure of this formula, one from the Materials Project in space group Ima2."]}, "run_times": {"this_property": ["r²SCAN single point with electric field gradients (9 atoms, 3,234 k-points): 22 s on 16 vCPUs (AMD EPYC).", "r²SCAN single point with electric field gradients (9 atoms, 1,700 k-points): 23 s on 4 vCPUs (AMD EPYC).", "Together these used 7.4 vCPU-minutes."]}}